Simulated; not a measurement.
{"formula": "Fe2O(BO3)", "space_group": "Pmc2_1", "property": "refractive index and optical absorption", "method": {"name": "r²SCAN+U by independent particles, moved to HSE06's gap, without excitons, local fields, phonons or spin–orbit coupling", "program": "dft", "known_error": "We have no test on magnets, and in our tests on 54 other crystals with direct gaps over 1.2 eV, it missed the refractive index measured below the gap by 3% on average."}, "notes": ["HSE06 can hold up moments and open a false gap in a compound that is really a metal, as many with one d electron or a mixed valence are.", "The onsets share the error of HSE06's gap. In our tests on 44 magnetic insulators of 3d metals, HSE06 missed the measured gap, mostly an edge of absorption, by 0.7 eV on average, and was usually too wide.", "Coordinates of k are in the reciprocal axes of the conventional cell.", "The remaining notes are on the crystal's structure and ground state.", "In our tests on oxides, the gap in r²SCAN with a U missed measured ones by 0.5 eV on average, and was about as often too wide as too narrow.", "r²SCAN+U can choose the wrong magnetic order, or give one to a crystal that really has none."], "caution": "Some of these results are doubtful; see the notes after them.", "structure": {"cell": {"a": 6.269, "b": 9.442, "c": 9.327}, "sites": [["Fe", "2a", 0, 0.0504, 0.0015], ["Fe", "2a", 0, 0.3209, 0.4916], ["Fe", "2b", 0.5, 0.0539, 1], ["Fe", "2b", 0.5, 0.3153, 0.4863], ["Fe", "4c", 0.2495, 0.1831, 0.7241], ["Fe", "4c", 0.257, 0.4443, 0.2073], ["B", "2a", 0, 0.3731, 0.941], ["B", "2b", 0.5, 0.3686, 0.9396], ["B", "4c", 0.2402, 0.1274, 0.2693], ["O", "2a", 0, 0.1356, 0.5779], ["O", "2a", 0, 0.2429, 0.8731], ["O", "2a", 0, 0.3833, 0.0867], ["O", "2a", 0, 0.4978, 0.8596], ["O", "2b", 0.5, 0.1375, 0.5861], ["O", "2b", 0.5, 0.2398, 0.8732], ["O", "2b", 0.5, 0.3756, 0.0854], ["O", "2b", 0.5, 0.5045, 0.3612], ["O", "4c", 0.2342, 0.1204, 0.124], ["O", "4c", 0.2346, 0.0054, 0.3502], ["O", "4c", 0.252, 0.2599, 0.3369], ["O", "4c", 0.2532, 0.3752, 0.6058]], "relaxed_in": "r²SCAN+U (U = 2.5 eV on Fe)", "starting_structure": "a calculated one from the Materials Project"}, "values": {"refractive_index_at_long_wavelengths": 2.46, "electronic_permittivity": 6.03, "refractive_index_at_589_nm": 1.88, "refractive_index_at_589_nm_by_polarisation": {"along a": 1.43, "along b": 2.18, "along c": 1.95}, "birefringence_at_long_wavelengths": 0.848, "birefringence_at_589_nm": 0.755, "abbe_number": null, "onset_of_direct_absorption_at_1_per_μm_eV": 0.77, "onset_above_band_gap_eV": 0.0, "onset_of_direct_absorption_at_10_per_μm_eV": 0.77, "direct_absorption_at_589_nm_per_μm": 0.63, "efficiency_of_an_ideal_solar_cell_0.5_μm_thick_by_direct_absorption_percent": 22.4}, "ground_state": {"method": "r²SCAN+U", "program": "dft", "energy_above_hull_meV_per_atom": 15, "magnetic_order": "antiferromagnetic", "kind_of_order_is_decided_in_this_method": false}, "notes_on_the_results": {"notes": ["Every transition is moved up by 0.46 eV, which makes the least direct gap 0.77 eV, as in HSE06. That is also its band gap, to within 0.02 eV.", "The transition across r²SCAN+U's least direct gap, at the zone-boundary point k = (0.5, 0.5, 0.5), is weak: its Kane energy 2|p|²/m is 0.06 eV, as a mean over polarisations (0.16 along a, 0.00 along b and 0.00 along c). That is summed over the 2 transitions within about 0.03 eV of the lowest. No transition at that point up to 3.0 eV higher has a mean Kane energy of 1 eV. But absorption is strong just above that gap, so the transition across the least direct gap doesn't describe the edge.", "Some polarisation reaches 1 per μm at 0.77 eV, and at 1.30 eV all of them do, a spread of 0.53 eV. By axis, it is first reached at 0.77 eV along a, 1.28 eV along b and 0.77 eV along c. In between, the strongest absorption falls back to 1.2 per μm, at 1.27 eV.", "Up to 8 eV, the mean ε₂, smoothed by 0.1 eV, has peaks of 6.1 at 0.8 eV, 1.5 at 1.4 eV, 1.2 at 3.0 eV and 2.4 at 4.7 eV.", "Light of 589 nm lies above the direct gap, so the index there is the real part of a complex one, which we haven't tested and which can change fast with the wavelength. The mean index rises by 0.3074 from 656 to 486 nm, for an Abbe number of 2.9, which doesn't count, since the crystal absorbs at or near those wavelengths.", "Sunlight (AM1.5G) offers 56.9 mA/cm² above the band gap of 0.76 eV, of which a film 500 nm thick on a mirror, with no reflection at its front, absorbs 50.8. With only the radiative loss of a perfect absorber with that gap, a film's efficiency would be 22.4%. That is as uncertain as the absorption near the edge.", "The shift exceeds the gap that it corrects, so the strength of the absorption near the edge is uncertain. Where that absorption is strong, the index is uncertain too, even at long wavelengths. In a magnet one shift for all transitions is crude, and those within an ion's own shell, which colour many such crystals, are missing.", "The remaining notes are on the crystal's structure and ground state.", "Started from a learned potential's guess instead, DFT relaxes the crystal into another form, with space group Pc and 9.92 Å³ per atom, which is 12 meV per atom lower.", "The crystal lies 15 meV per atom above another structure of this formula, one from the Materials Project in space group P2_1/c, which starts out like this one and relaxes to a lower minimum."]}, "run_times": {"this_property": ["HSE06 single point with band energies, 2 runs (56 atoms, 16 k-points, bands at 1 k-point, spin-polarised): 2.9 to 3.8 min each on 32 vCPUs (AMD EPYC).", "PBEsol+U single point (56 atoms, 8 k-points, spin-polarised): 51 s on 4 vCPUs (AMD EPYC).", "PBEsol+U single point (56 atoms, 8 k-points, spin-polarised): 15 s on 16 vCPUs (AMD EPYC).", "PBEsol+U search for the lowest filling of the orbitals (56 atoms, 8 k-points, spin-polarised, light settings): 20 min on 16 vCPUs (AMD EPYC).", "r²SCAN+U single point with independent-particle optics (56 atoms, 72 k-points, 36-point k-mesh for the optics, 451 bands, k·p interpolation between the k-points, spin-polarised): 5.4 min on 16 vCPUs (AMD EPYC).", "r²SCAN+U single point with independent-particle optics (56 atoms, 72 k-points, 1 k-point for the optics, 142 empty bands, spin-polarised): 12 min on 16 vCPUs (AMD EPYC).", "Together these used 14 vCPU-hours."]}}